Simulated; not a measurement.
{"formula": "Rb3Zn2CoF9", "space_group": "P-3m1", "property": "Bader charges", "method": {"name": "r²SCAN+U (U = 2.3 eV on Co), with Bader's analysis of the density", "program": "our DFT code", "known_error": "In our tests on over 100 crystals, our DFT code's and VASP's mean charges of an element differed by 0.01 e in the median, and by about 0.3 e at most, in perchlorates, where our DFT code's match a calculation with all the electrons."}, "notes": ["A Bader charge is not an oxidation state: in a salt it's usually smaller, and in an alloy it also counts how the atoms share the space.", "Our own script averages the atoms' charges, and gives any maximum of the density on a bond between two like atoms of a non-metal or metalloid to those atoms.", "The remaining notes are on the crystal's structure and ground state.", "In our tests on five chlorides and bromides, the gap in r²SCAN with a U was up to 1.5 eV too narrow. We have tested no fluoride, whose gap may be several eV too narrow.", "r²SCAN+U can choose the wrong magnetic order, or give one to a crystal that really has none."], "structure": {"cell": {"a": 5.818, "c": 7.121}, "sites": [["Rb", "1a", 0, 0, 0], ["Rb", "2d", "1/3", "2/3", 0.3335], ["Zn", "2d", "1/3", "2/3", 0.8338], ["Co", "1b", 0, 0, 0.5], ["F", "3e", 0.5, 0, 0], ["F", "6i", 0.1675, 0.8325, 0.6669]], "relaxed_in": "r²SCAN+U (U = 2.3 eV on Co)", "starting_structure": "a calculated one from the Alexandria database"}, "values": {"mean_charges_e": {"Rb": 0.9, "Zn": 1.52, "Co": 1.54, "F": -0.81}, "mean_basin_volumes_Å3": {"Rb": 21.5, "Zn": 8.6, "Co": 9.1, "F": 13.1}}, "ground_state": {"method": "r²SCAN+U", "program": "our DFT code", "energy_above_hull_meV_per_atom": 1, "magnetic_order": "antiferromagnetic"}, "run_times": {"this_property": ["Our DFT code, r²SCAN+U single point with Bader charges (30 atoms, 144 k-points, spin-polarised): 73 s on 16 vCPUs (Intel Xeon)."]}}